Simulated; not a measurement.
{"title": "On α-AlF₃(01-12) with one added AlF₃ unit, SiFCl₃ hands one Cl to one Al atom, and leaves with one of the surface's halogen atoms", "sort": "barrier of a ligand exchange", "process": "A model of a step in thermal atomic layer etching. Materials and reagents are varied systematically, so this pair needn't be a known or workable etch.", "equation": "F* + SiFCl₃ → Cl* + SiF₂Cl₂", "notation": "A star marks what is bound to the surface. Each gas is the one written molecule, though some would condense or form dimers, as those of Al and Ga do strongly.", "surface": "α-AlF₃(01-12) with one added AlF₃ unit. The reacting atom is the added Al. It starts with 5 F as neighbours, of which 1 F is terminal. Only paths that hand the ligand to that atom were searched.", "series": [{"series": "On fluorides and fluorinated surfaces, SiFCl₃ hands one Cl to a metal atom, and leaves with one of the surface's halogen atoms", "what_changes": "the surface", "here": "α-AlF₃(01-12) with one added AlF₃ unit"}, {"series": "On surfaces of AlF₃, SiFCl₃ hands one Cl to a metal atom, and leaves with one of the surface's halogen atoms", "what_changes": "the face or the site", "here": "α-AlF₃(01-12) with one added AlF₃ unit"}, {"series": "On α-AlF₃(01-12) with one added AlF₃ unit, a reagent hands one Cl to one Al atom, and leaves with one of the surface's halogen atoms", "what_changes": "the reagent", "here": "SiFCl₃"}, {"series": "On α-AlF₃(01-12) with one added AlF₃ unit, a compound of Si hands one Cl to one Al atom, and leaves with one of the surface's halogen atoms", "what_changes": "the ligands that stay", "here": "SiFCl₃"}], "method": {"slab": "The slab was cut from the crystal, at r²SCAN+rVV10's lattice, as a stoichiometric and nonpolar one whose ending the learned potential PET-MAD chose. Both its sides were relaxed in r²SCAN+rVV10 before its lowest atoms were held. One formula unit was then put on top, in the lowest place that the potential found, as a model of a rough surface. For this record DFT relaxed all but the 56 held atoms of the slab's 196 (Al₄₉F₁₄₇), in a periodic cell of 13.87 by 13.87 Å at 88° (1.92 nm²) that is 27.5 Å high.", "dft": "Plane-wave PAW DFT, with a cutoff of 570 eV (around which the plane waves fade out), the Γ point alone, Gaussian smearing of 0.02 eV and a dipole correction. Each gas is one molecule in a box, at the same cutoff. Structures were converged on r²SCAN+rVV10's own forces, to 0.03 eV/Å unless a doubt says otherwise, by our optimiser, in which a learned potential only chooses the next point. Each energy is then a single point with a search for lower electronic states, magnetic ones included. The values in HSE06-D3(BJ), rev-vdW-DF2, RPBE and ωB97M-V are such single points on r²SCAN+rVV10's structures, and not those methods' own minima or saddles. RPBE has no dispersion term, so can put a state that dispersion binds, as it does a large adsorbed molecule, far too high.", "search": "Paths were searched with the potential PET-MAD (PET-MAD-S 1.6, learned from r²SCAN without spin), with D3(BJ) added. From 45 choices of reacting atoms it relaxed 215 poses with the bonds half made, tried to climb from 36 of them to saddles, and drove the bonds from 20 other starts, and found 32 paths, repeats included. The choices were of these sorts: Si goes to a terminal F of the same Al atom; Si goes to a bridging F of the same Al atom; Si goes to a bridging F that isn't bonded to that Al atom. 3 of the lowest paths were then tried in the DFT run that was kept. The record gives one that runs downhill from the gas if there is one, and otherwise the lowest, preferring those without side reactions. Each saddle has a negative curvature in DFT, and was followed down on both sides. A lower path, or another reaction altogether, may exist. Any barrier between the gas and the path's start wasn't searched for in DFT. Where a path's products lie above its saddle, it was ranked mostly by their energy in the potential. The chosen path began with the reagent's centre already on the anion, so DFT also sought the way there, by drawing that bond apart. The given path starts with the steps that it found. The potential also searched for deeper bound states, from about 30 starts in which the ligand had already passed. In r²SCAN+rVV10, none had a rise to the products over 0.1 eV above the path's largest.", "zero_point_terms": "They are harmonic, from the vibrations of 17 atoms at and around the reacting bonds, with all the others held.", "warnings": "The optimiser's points go through the program's interface for dynamics, which can warn of a trajectory's energy whenever the search jumps to an unrelated structure. A real change of electronic state at a given structure shows against its single point, and is then listed as a doubt."}, "known_errors": ["This sort missed our check against the temperatures at which chlorosilanes begin to exchange Cl for F on fluoride powders, which tests only an order. Over 14 cases, the path's highest point over the free reagent in r²SCAN+rVV10 put 16 of 22 like pairs (73%) in the measured order, where the mark was 75% and chance gives 50%. No other reagent or sort of surface was tested. Si(CH₃)₄, which doesn't react, lay above SiCl₄ on 5 of the 5 fluorides that have both values, where the mark was 5 of 6. No single step's measured barrier was found.", "A search with twice the effort and another seed led DFT to a highest saddle or a product over 0.1 eV lower in 8 of 28 repeated cases (by up to 1.19 eV), and to another sort of outcome in 3. On bare oxides alone, it found a lower one in 4 of 7. A finer k-mesh changed 14 cases' energies by 0.003 eV on average (0.4% of their mean size), and by at most 0.01.", "Molecules and crystals passed our check of the changes between like cases, against measured or tabulated enthalpies, which include the vibrations that these energies lack. r²SCAN+rVV10's mean errors, with their shares of the enthalpies' mean size, were 0.17 eV (5%) for 19 sublimations of halides, 0.10 eV (9%) for 13 gaseous dimers and adducts, 0.31 eV (33%) for 9 gas reactions that each exchange two to four F for Cl (half of it from InF₃ alone) and 0.33 eV (35%) for 4 reactions that form gaseous acetylacetonates. In the first two groups its values mostly lie above the enthalpies. On r²SCAN+rVV10's structures the four shares were 4, 8, 50 and 52% in HSE06-D3(BJ); 11, 10, 39 and 46% in rev-vdW-DF2; 43, 42, 41 and 53% in RPBE; 4, 5, 35 and 24% in ωB97M-V.", "Energies are electronic ones, extrapolated to no smearing, with no zero-point, thermal or entropy terms and no spin–orbit coupling. They hold for this slab and coverage, and the slab's size wasn't varied for this case."], "doubts": ["Some of these results are doubtful; see the notes after them."], "reacting_bonds": {"site_and_mechanism": "Si goes to a bridging F of the same Al atom", "bonds_to_form": ["Cl201–Al193", "Si197–F183"], "bonds_to_break": ["Si197–Cl201"], "bonds_free_to_break_or_stay": ["F183–Al45", "F183–Al193"]}, "outcome": "Two saddles were found on the path. The step's largest rise is from the adsorbed complex to the products apart.", "values": [{"quantity": "barrier", "definition": "The energy of saddle 2 less that of the adsorbed complex. It's the path's largest rise from a minimum to a later saddle. The path itself starts 0.54 eV above the latter, and no barrier between those two was calculated.", "eV": {"r²SCAN+rVV10": 1.38, "HSE06-D3(BJ)": 1.45, "rev-vdW-DF2": 1.34, "RPBE": 1.54, "ωB97M-V": 1.33}, "agreement": "The slab's 4 methods with dispersion span 0.12 eV, or 9% of r²SCAN+rVV10's value.", "zero_point_term_to_add_eV": {"r²SCAN+rVV10": -0.01}}, {"quantity": "saddle's energy from the gas", "definition": "The energy of saddle 2 less that of the reactants apart. It's negative where the saddle lies below the gas's level.", "eV": {"r²SCAN+rVV10": 0.22, "HSE06-D3(BJ)": 0.37, "rev-vdW-DF2": 0.41, "RPBE": 1.47, "ωB97M-V": 0.19}, "agreement": "The slab's 4 methods with dispersion agree on the sign, and span 0.22 eV, or 100% of r²SCAN+rVV10's value. RPBE, without dispersion, has the same sign as r²SCAN+rVV10.", "zero_point_term_to_add_eV": {"r²SCAN+rVV10": 0.01}}, {"quantity": "reverse barrier", "definition": "The energy of saddle 2 less that of the path's end. It's the largest such rise on the way back from the path's end.", "eV": {"r²SCAN+rVV10": 0.8, "HSE06-D3(BJ)": 0.84, "rev-vdW-DF2": 0.81, "RPBE": 1.07, "ωB97M-V": 0.78}, "agreement": "The slab's 4 methods with dispersion span 0.06 eV, or 7% of r²SCAN+rVV10's value.", "zero_point_term_to_add_eV": {"r²SCAN+rVV10": 0.0}}, {"quantity": "largest rise", "definition": "Each method's own largest rise from one state to a later one, between the reactants and the products, among the states that it calculated. In r²SCAN+rVV10 it's from the adsorbed complex to the products apart.", "eV": {"r²SCAN+rVV10": 1.88, "HSE06-D3(BJ)": 1.74, "rev-vdW-DF2": 1.51, "RPBE": 1.54, "ωB97M-V": 1.8}, "agreement": "The slab's 4 methods with dispersion span 0.37 eV, or 20% of r²SCAN+rVV10's value.", "zero_point_term_to_add_eV": {"r²SCAN+rVV10": -0.05}}, {"quantity": "adsorption energy", "definition": "The energy of the adsorbed complex less that of the reactants apart. It's negative where the gas binds, before it reacts. Only places near the reacting sites were searched.", "eV": {"r²SCAN+rVV10": -1.16, "HSE06-D3(BJ)": -1.08, "rev-vdW-DF2": -0.93, "RPBE": -0.07, "ωB97M-V": -1.14}, "agreement": "The slab's 4 methods with dispersion agree on the sign, and span 0.23 eV, or 20% of r²SCAN+rVV10's value. RPBE, without dispersion, has the same sign as r²SCAN+rVV10.", "zero_point_term_to_add_eV": {"r²SCAN+rVV10": 0.02}}, {"quantity": "reaction energy", "definition": "The energy of the products apart less that of the reactants apart. It's negative where the step releases energy. The surface after was relaxed from this path's end, and may not be in its lowest form.", "eV": {"r²SCAN+rVV10": 0.71, "HSE06-D3(BJ)": 0.66, "rev-vdW-DF2": 0.58, "RPBE": 0.37, "ωB97M-V": 0.67}, "agreement": "The slab's 4 methods with dispersion agree on the sign, and span 0.13 eV, or 18% of r²SCAN+rVV10's value. RPBE, without dispersion, has the same sign as r²SCAN+rVV10.", "zero_point_term_to_add_eV": {"r²SCAN+rVV10": -0.03}}, {"quantity": "reaction energy before anything leaves", "definition": "The energy of the path's end less that of the reactants apart.", "eV": {"r²SCAN+rVV10": -0.58, "HSE06-D3(BJ)": -0.47, "rev-vdW-DF2": -0.4, "RPBE": 0.4, "ωB97M-V": -0.59}, "agreement": "The slab's 4 methods with dispersion agree on the sign, and span 0.19 eV, or 33% of r²SCAN+rVV10's value. RPBE, without dispersion, has the opposite sign to r²SCAN+rVV10.", "zero_point_term_to_add_eV": {"r²SCAN+rVV10": 0.01}}, {"quantity": "desorption energy of what leaves", "definition": "The energy of the products apart less that of the path's end. It includes the surface's relaxation afterwards, and no barrier to it was searched for.", "eV": {"r²SCAN+rVV10": 1.3, "HSE06-D3(BJ)": 1.13, "rev-vdW-DF2": 0.99, "RPBE": -0.03, "ωB97M-V": 1.25}, "agreement": "The slab's 4 methods with dispersion agree on the sign, and span 0.31 eV, or 24% of r²SCAN+rVV10's value.", "zero_point_term_to_add_eV": {"r²SCAN+rVV10": -0.04}}, {"quantity": "reaction energy once the surface has settled", "definition": "The same equation's energy, with the surface after in the lowest form that a separate search found for the ligand on that atom. It was relaxed by DFT, at a cutoff of 570 eV throughout, and no path to it was calculated. This record's doubts don't cover that form.", "eV": {"r²SCAN+rVV10": -0.24, "rev-vdW-DF2": -0.18, "RPBE": -0.16, "HSE06-D3(BJ)": -0.23, "ωB97M-V": -0.25}, "agreement": "The slab's 4 methods with dispersion agree on the sign, and span 0.07 eV, or 29% of r²SCAN+rVV10's value. RPBE, without dispersion, has the same sign as r²SCAN+rVV10."}], "rate_constants": {"about": "log₁₀ of rates in s⁻¹ over one saddle at one site, by harmonic transition-state theory. Each takes its method's energies, and r²SCAN+rVV10's quantum vibrations of the atoms that the zero-point terms cover, with those under 50 cm⁻¹ raised to that. The spread is that of the methods with dispersion. It isn't the whole error, since tunnelling, other paths, anharmonic motion and the other atoms' entropy are left out. None is given where a barrier is too low for the theory, or from a molecule that the method binds by under 3kT. They haven't been checked against measurements, and aren't rates of growth or etching.", "tables": [{"of": "From the gas over saddle 2. It's for a free site and an ideal gas at 1 Torr, and holds while adsorbed molecules mostly desorb again. None is given where they would mostly fill the site. The products lie above this saddle, so the whole step can be far slower.", "rates": [{"celsius": 150, "log10_per_second": {"r²SCAN+rVV10": null, "HSE06-D3(BJ)": -4.6, "rev-vdW-DF2": -5.0, "RPBE": -17.7, "ωB97M-V": null}}, {"celsius": 250, "log10_per_second": {"r²SCAN+rVV10": -2.0, "HSE06-D3(BJ)": -3.5, "rev-vdW-DF2": -3.9, "RPBE": -14.1, "ωB97M-V": -1.8}, "spread_in_decades": 2.1}, {"celsius": 350, "log10_per_second": {"r²SCAN+rVV10": -1.6, "HSE06-D3(BJ)": -2.8, "rev-vdW-DF2": -3.1, "RPBE": -11.7, "ωB97M-V": -1.3}, "spread_in_decades": 1.8}]}, {"of": "From the adsorbed complex over saddle 2. The molecule can desorb instead, so this doesn't rank gases by how readily they react. The products lie above this saddle, so the whole step can be far slower.", "rates": [{"celsius": 150, "log10_per_second": {"r²SCAN+rVV10": -3.7, "HSE06-D3(BJ)": -4.5, "rev-vdW-DF2": -3.2, "RPBE": null, "ωB97M-V": -3.1}, "spread_in_decades": 1.4}, {"celsius": 250, "log10_per_second": {"r²SCAN+rVV10": -0.6, "HSE06-D3(BJ)": -1.2, "rev-vdW-DF2": -0.2, "RPBE": null, "ωB97M-V": 0.0}, "spread_in_decades": 1.2}, {"celsius": 350, "log10_per_second": {"r²SCAN+rVV10": 1.6, "HSE06-D3(BJ)": 1.0, "rev-vdW-DF2": 1.9, "RPBE": null, "ωB97M-V": 2.0}, "spread_in_decades": 1.0}]}, {"of": "Backwards from the path's end over saddle 2. The molecule can desorb instead, so this doesn't rank gases by how readily they react.", "rates": [{"celsius": 150, "log10_per_second": {"r²SCAN+rVV10": 2.2, "HSE06-D3(BJ)": 1.7, "rev-vdW-DF2": 2.1, "RPBE": null, "ωB97M-V": 2.5}, "spread_in_decades": 0.8}, {"celsius": 250, "log10_per_second": {"r²SCAN+rVV10": 4.0, "HSE06-D3(BJ)": 3.6, "rev-vdW-DF2": 3.9, "RPBE": null, "ωB97M-V": 4.3}, "spread_in_decades": 0.7}, {"celsius": 350, "log10_per_second": {"r²SCAN+rVV10": 5.3, "HSE06-D3(BJ)": 4.9, "rev-vdW-DF2": 5.2, "RPBE": null, "ωB97M-V": 5.5}, "spread_in_decades": 0.6}]}]}, "notes": ["The first search's path had its top at +0.22 eV from the reactants apart in r²SCAN+rVV10, and a saddle at which none of the step's bonds was clearly changing. So the search was repeated from another seed. That gave a path whose saddles and end reach +0.72 eV, and whose reaction energy is -0.24 eV. It may have had no saddle, or a higher start. It was less sound or not clearly better, so this record gives the first. The first's reaction energy is +0.71 eV."], "states": {"about": "All of these are r²SCAN+rVV10's, unless a key names another method. An atom's number is its place in the cell, and a bonded neighbour is any atom within about 1.3 times the sum of the covalent radii, which at a saddle can be a mere contact. Energies count from the surface before the step, with any arriving gas far away. An imaginary wavenumber is from DFT's curvature along a direction that the optimiser's model gave, so its size is a lower limit. A slab's gap and edges are those of the whole thin slab at its k-points, surface states and underside included, so they aren't the material's own. Where a molecule has no bound empty level, its LUMO is a state of its box. The dipole is the whole cell's, and is positive where its positive end is on top.", "in_order": [{"state": "the surface before the step", "is": "a minimum", "lengths_Å": {"F183–Al45": 1.8, "F183–Al193": 1.85}, "bonded_neighbours_Å": {"Al45": "F170 1.75, F174 1.78, F169 1.80, F183 1.80, F175 1.82, F100 1.83", "F183": "Al45 1.80, Al193 1.85", "Al193": "F195 1.63, F181 1.83, F196 1.84, F194 1.84, F183 1.85"}, "bader_charges_e": {"Al45": 2.66, "F183": -0.88, "Al193": 2.64}, "gap_eV": {"r²SCAN+rVV10": 6.67, "HSE06-D3(BJ)": 8.11}, "band_edges_from_the_vacuum_eV": {"r²SCAN+rVV10": {"highest_filled": -9.94, "lowest_empty": -3.27}, "HSE06-D3(BJ)": {"highest_filled": -11.13, "lowest_empty": -3.02}}, "dipole_e_Å": 0.18}, {"state": "the arriving gas", "is": "a molecule of SiCl₃F", "lengths_Å": {"Si197–Cl201": 2.01}, "bonded_neighbours_Å": {"Si197": "F198 1.57, Cl199 2.01, Cl201 2.01, Cl200 2.01", "Cl201": "Si197 2.01"}, "bader_charges_e": {"Si197": 3.14, "Cl201": -0.76}, "homo_lumo_gap_eV": {"r²SCAN+rVV10": 7.46, "HSE06-D3(BJ)": 8.19}}, {"state": "the adsorbed complex", "is": "a minimum off the path, the lowest that was found with the gas whole, which may lie at another site", "energy_eV": -1.16, "lengths_Å": {"Si197–Cl201": 2.0, "F198–Al42": 1.91, "Si197–Al42": 3.53}, "bonded_neighbours_Å": {"Al42": "F167 1.77, F166 1.78, F168 1.78, F164 1.78, F165 1.81, F198 1.91", "Si197": "F198 1.65, Cl200 1.99, Cl199 1.99, Cl201 2.00", "F198": "Si197 1.65, Al42 1.91", "Cl201": "Si197 2.00"}, "bader_charges_e": {"Al42": 2.66, "Si197": 3.13, "F198": -0.9, "Cl201": -0.74, "sum over the atoms from the gas": 0.03}, "gap_eV": {"r²SCAN+rVV10": 6.24, "HSE06-D3(BJ)": 7.17}, "dipole_e_Å": 0.77, "other_bonds_since_the_reactants": "Al42–F198 formed"}, {"state": "the path's start", "is": "a minimum", "energy_eV": -0.63, "lengths_Å": {"Cl201–Al193": 3.78, "Si197–F183": 3.23, "Si197–Cl201": 1.99, "F183–Al45": 1.67, "F183–Al193": 4.19}, "other_bonds_since_the_reactants": "Al44–F198 formed, and Al47–F194 parted"}, {"state": "saddle 1", "is": "a saddle", "energy_eV": 0.13, "lengths_Å": {"Cl201–Al193": 2.48, "Si197–F183": 1.82, "Si197–Cl201": 2.18, "F183–Al45": 1.81, "F183–Al193": 3.79}, "angles_deg": {"Si197–Cl201–Al193": 131, "F183–Al193–Cl201": 43, "Cl201–Si197–F183": 81, "Al45–F183–Si197": 151, "Al193–F183–Si197": 92}, "imaginary_wavenumber_per_cm": 17, "bonded_neighbours_Å": {"Al45": "F170 1.77, F169 1.77, F175 1.77, F174 1.78, F100 1.79, F183 1.81", "F183": "Al45 1.81, Si197 1.82", "Al193": "F195 1.63, F181 1.77, F194 1.79, F196 1.81, Cl201 2.48", "Si197": "F198 1.71, F183 1.82, Cl199 2.01, Cl200 2.04, Cl201 2.18", "Cl201": "Si197 2.18, Al193 2.48"}, "bader_charges_e": {"Al45": 2.66, "F183": -0.9, "Al193": 2.62, "Si197": 3.13, "Cl201": -0.75}, "gap_eV": {"r²SCAN+rVV10": 5.69, "HSE06-D3(BJ)": 6.61}, "dipole_e_Å": 0.45, "other_bonds_since_the_reactants": "Al44–F198 formed"}, {"state": "intermediate 1", "is": "a minimum", "energy_eV": 0.04, "lengths_Å": {"Cl201–Al193": 2.38, "Si197–F183": 1.71, "Si197–Cl201": 2.3, "F183–Al45": 1.85, "F183–Al193": 3.86}, "other_bonds_since_the_reactants": "Al44–F198 formed"}, {"state": "saddle 2", "is": "a saddle", "energy_eV": 0.22, "lengths_Å": {"Cl201–Al193": 2.15, "Si197–F183": 1.64, "Si197–Cl201": 3.17, "F183–Al45": 1.97, "F183–Al193": 3.89}, "angles_deg": {"Si197–Cl201–Al193": 112, "F183–Al193–Cl201": 44, "Cl201–Si197–F183": 61, "Al45–F183–Si197": 151, "Al193–F183–Si197": 99}, "imaginary_wavenumber_per_cm": 104, "bonded_neighbours_Å": {"Al45": "F174 1.74, F170 1.75, F169 1.75, F100 1.78, F175 1.79, F183 1.97", "F183": "Si197 1.64, Al45 1.97", "Al193": "F195 1.64, F181 1.77, F196 1.89, F194 2.21, Cl201 2.15", "Si197": "F198 1.63, F183 1.64, Cl200 1.96, Cl199 1.97", "Cl201": "Al193 2.15"}, "bader_charges_e": {"Al45": 2.66, "F183": -0.9, "Al193": 2.6, "Si197": 3.21, "Cl201": -0.79}, "gap_eV": {"r²SCAN+rVV10": 5.46, "HSE06-D3(BJ)": 6.39}, "dipole_e_Å": 0.63, "other_bonds_since_the_reactants": "Al44–F198 formed"}, {"state": "the path's end", "is": "a minimum", "energy_eV": -0.58, "lengths_Å": {"Cl201–Al193": 2.07, "Si197–F183": 1.63, "Si197–Cl201": 4.77, "F183–Al45": 2.07, "F183–Al193": 4.87}, "bonded_neighbours_Å": {"Al45": "F170 1.73, F169 1.76, F174 1.77, F175 1.80, F100 1.81, F183 2.07", "F183": "Si197 1.63, Al45 2.07", "Al193": "F195 1.64, F181 1.76, F196 1.76, Cl201 2.07", "Si197": "F198 1.61, F183 1.63, Cl200 1.96, Cl199 1.97", "Cl201": "Al193 2.07"}, "bader_charges_e": {"Al45": 2.66, "F183": -0.88, "Al193": 2.59, "Si197": 3.21, "Cl201": -0.81}, "gap_eV": {"r²SCAN+rVV10": 6.01, "HSE06-D3(BJ)": 6.9}, "dipole_e_Å": 0.99, "other_bonds_since_the_reactants": "Al44–F198 formed, and Al193–F194 parted"}, {"state": "the surface after the step", "is": "a minimum", "lengths_Å": {"Cl201–Al193": 2.06}, "bonded_neighbours_Å": {"Al45": "F170 1.72, F169 1.72, F174 1.76, F175 1.80, F100 1.80", "Al193": "F195 1.64, F196 1.76, F181 1.77, Cl201 2.06", "Cl201": "Al193 2.06"}, "bader_charges_e": {"Al45": 2.66, "Al193": 2.58, "Cl201": -0.81}, "gap_eV": {"r²SCAN+rVV10": 5.5, "HSE06-D3(BJ)": 6.39}, "band_edges_from_the_vacuum_eV": {"r²SCAN+rVV10": {"highest_filled": -8.95, "lowest_empty": -3.46}, "HSE06-D3(BJ)": {"highest_filled": -9.64, "lowest_empty": -3.25}}, "dipole_e_Å": 0.13, "other_bonds_since_the_reactants": "Al193–F194 parted"}, {"state": "the leaving gas", "is": "a molecule of SiCl₂F₂", "lengths_Å": {"Si197–F183": 1.57}, "bonded_neighbours_Å": {"F183": "Si197 1.57", "Si197": "F183 1.57, F198 1.57, Cl199 2.01, Cl200 2.01"}, "bader_charges_e": {"F183": -0.85, "Si197": 3.23}, "homo_lumo_gap_eV": {"r²SCAN+rVV10": 8.04, "HSE06-D3(BJ)": 8.62}}]}, "structures": {"about": "Positions in Å of the reacting groups and the atoms that hold them, with the vacuum along +z. The minima and saddles are r²SCAN+rVV10's. The slab is periodic in its plane, so two bonded atoms may be printed a cell apart.", "the path's start": "Al44 0.70 7.32 14.63; Al45 0.55 3.88 14.86; F100 -1.23 4.11 14.41; F169 0.76 3.42 13.05; F170 0.22 2.07 15.13; F174 2.30 3.51 15.01; F175 0.94 5.58 14.30; F181 3.81 0.81 16.53; F183 0.27 4.35 16.44; Al193 3.69 2.22 17.58; F194 2.08 2.40 17.78; F195 4.73 2.05 18.83; F196 4.31 3.41 16.46; Si197 1.15 6.98 18.09; F198 1.17 6.96 16.45; Cl199 -0.71 6.51 18.62; Cl200 1.60 8.86 18.58; Cl201 2.52 5.65 18.68", "saddle 1": "Al44 0.68 7.33 14.64; Al45 0.47 3.94 14.59; F100 -1.28 4.25 14.31; F169 0.76 3.43 12.92; F170 0.05 2.26 14.95; F174 2.16 3.52 14.92; F175 0.90 5.60 14.15; F181 3.74 0.66 16.40; F183 0.24 4.51 16.29; Al193 2.74 1.84 17.26; F194 1.31 1.04 16.54; F195 3.06 1.39 18.80; F196 3.79 3.12 16.52; Si197 0.74 5.57 17.68; F198 1.06 6.67 16.41; Cl199 -1.16 5.83 18.28; Cl200 1.92 6.64 18.95; Cl201 1.51 3.67 18.42", "saddle 2": "Al44 0.65 7.38 14.59; Al45 0.50 3.90 14.65; F100 -1.25 4.22 14.58; F169 0.70 3.45 12.96; F170 0.14 2.24 15.07; F174 2.19 3.56 14.92; F175 0.88 5.61 14.28; F181 3.71 0.65 16.36; F183 0.44 4.64 16.47; Al193 2.83 1.74 17.45; F194 1.28 0.54 16.43; F195 3.71 1.31 18.77; F196 3.77 3.11 16.56; Si197 0.90 5.75 17.57; F198 1.01 6.98 16.50; Cl199 -0.65 6.07 18.74; Cl200 2.69 5.62 18.36; Cl201 1.12 2.68 18.33", "the path's end": "Al44 0.67 7.35 14.60; Al45 0.59 3.81 14.71; F100 -1.19 4.15 14.66; F169 0.78 3.45 13.00; F170 0.21 2.17 15.14; F174 2.31 3.56 15.09; F175 0.90 5.55 14.41; F181 3.73 0.89 16.44; F183 0.48 4.46 16.67; Al193 4.60 2.01 17.49; F194 0.97 0.11 16.40; F195 6.14 1.46 17.49; F196 4.43 3.40 16.43; Si197 0.71 5.76 17.63; F198 1.05 6.90 16.54; Cl199 -1.01 6.17 18.50; Cl200 2.29 5.48 18.74; Cl201 3.58 2.31 19.26"}, "notes_on_the_results": {"doubts": ["The path's start lies 0.54 eV above the adsorbed complex. No path up to it was converged, so a higher saddle may lie there.", "Another proposed path, which might be lower, came to nothing in DFT. It reacted in another way first.", "At saddle 2 none of the step's own bonds is clearly forming or breaking: each is either well beyond a bond's length or little changed by the unstable mode, in which F195 moves most. So it's either a very loose saddle or that of another motion on the way, such as a group's turning. Values that rest on it are this path's, and a better path may lie lower.", "In the adsorbed complex, from which the barrier counts, the gas is bonded to Al42 and not to the reacting site. It binds there by 1.16 eV in r²SCAN+rVV10, so much of that value may be its release, and not the reaction's own barrier.", "This path leaves the surface 0.95 eV above its lowest form, so its reaction energy, and any rise to its products, overstate what the exchange has to cost."]}, "run_times": ["search for a molecule's low forms with the learned potential OrbMol-v2, 2 runs (5 atoms): 13 to 18 s each on 8 vCPUs (AMD EPYC).", "search for the step's paths with the learned potential PET-MAD and D3(BJ), 2 runs (201 atoms): 9,073 to 11,476 s each on 16 vCPUs (AMD EPYC, Intel Xeon).", "r²SCAN+rVV10 relaxation, with the learned potential PET-MAD choosing the steps, 17 runs (196 to 201 atoms): 95 to 348 s each on 16 vCPUs (AMD EPYC, AMD EPYC 9755, Intel Xeon, Intel Xeon 6975P-C).", "r²SCAN+rVV10 single point, with a search for lower electronic states, 25 runs (196 to 201 atoms): 96 to 341 s each on 16 vCPUs (AMD EPYC, AMD EPYC 9755, Intel Xeon 6975P-C, Intel Xeon Platinum 8124M, Intel Xeon Platinum 8259CL).", "r²SCAN+rVV10 relaxation of a molecule in the DFT code, with the learned potential PET-MAD choosing the steps, 4 runs (5 atoms): 31 to 96 s each on 8 vCPUs (AMD EPYC 9755, Intel Xeon).", "r²SCAN+rVV10 single point of a molecule in the DFT code, with a search for lower electronic states, 6 runs (5 atoms): 35 to 51 s each on 8 vCPUs (AMD EPYC, AMD EPYC 9755, Intel Xeon).", "r²SCAN+rVV10 search for saddles and their ends in the DFT code, with the learned potential PET-MAD choosing the steps, 3 runs (201 atoms): 2,024 to 9,968 s each on 16 vCPUs (AMD EPYC, Intel Xeon 6975P-C).", "rev-vdW-DF2 single point of a molecule in the DFT code, with a search for lower electronic states, 4 runs (5 atoms): 18 to 35 s each on 8 vCPUs (AMD EPYC, Intel Xeon).", "RPBE single point of a molecule in the DFT code, with a search for lower electronic states, 4 runs (5 atoms): 12 to 45 s each on 8 vCPUs (AMD EPYC, Intel Xeon).", "HSE06-D3(BJ) single point of a molecule in the DFT code, with a search for lower electronic states, 4 runs (5 atoms): 27 to 98 s each on 8 vCPUs (AMD EPYC, Intel Xeon).", "ωB97M-V single point of a molecule in the DFT code, with a search for lower electronic states, 4 runs (5 atoms): 73 to 277 s each on 8 vCPUs (AMD EPYC, Intel Xeon).", "rev-vdW-DF2 single point, with a search for lower electronic states, 4 runs (196 atoms): 75 to 115 s each on 16 vCPUs (AMD EPYC).", "RPBE single point, with a search for lower electronic states, 4 runs (196 atoms): 58 to 93 s each on 16 vCPUs (AMD EPYC, Intel Xeon).", "HSE06-D3(BJ) single point, with a search for lower electronic states, 4 runs (196 atoms): 17 to 22 s each on one H200.", "ωB97M-V single point, with a search for lower electronic states, 3 runs (196 atoms): 41 to 52 s each on one H200.", "rev-vdW-DF2 single points on 5 structures in the DFT code, with a search for lower electronic states (201 atoms): 692 s on 16 vCPUs (Intel Xeon 6975P-C).", "RPBE single points on 5 structures in the DFT code, with a search for lower electronic states (201 atoms): 448 s on 16 vCPUs (AMD EPYC 9755).", "HSE06-D3(BJ) single points on 5 structures in the DFT code, with a search for lower electronic states (201 atoms): 100 s on one H100.", "ωB97M-V single points on 5 structures in the DFT code, with a search for lower electronic states (201 atoms): 238 s on one H100.", "r²SCAN+rVV10 force constants by finite differences in the DFT code, 11 runs (196 to 201 atoms): 732 to 3,503 s each on 16 vCPUs (AMD EPYC, AMD EPYC 9755, Intel Xeon 6975P-C, Intel Xeon Platinum 8488C).", "r²SCAN+rVV10 force constants by finite differences in the DFT code, 2 runs (5 atoms): 89 to 93 s each on 8 vCPUs (AMD EPYC).", "ωB97M-V single point, with a search for lower electronic states (196 atoms): 44 s on one H100.", "rev-vdW-DF2 single points on 4 structures in the DFT code, with a search for lower electronic states (201 atoms): 708 s on 16 vCPUs (AMD EPYC 9755).", "RPBE single points on 4 structures in the DFT code, with a search for lower electronic states (201 atoms): 414 s on 16 vCPUs (Intel Xeon 6975P-C).", "HSE06-D3(BJ) single points on 4 structures in the DFT code, with a search for lower electronic states (201 atoms): 74 s on one H100.", "ωB97M-V single points on 4 structures in the DFT code, with a search for lower electronic states (201 atoms): 228 s on one H100.", "search for bound states with the learned potential PET-MAD and D3(BJ) (201 atoms): 457 s on 16 vCPUs (AMD EPYC).", "search for low forms with the learned potential PET-MAD and D3(BJ) (196 atoms): 1,807 s on 16 vCPUs (Intel Xeon).", "r²SCAN+rVV10 relaxation of a molecule in the DFT code, with the learned potential OrbMol-v2 choosing the steps, 2 runs (5 atoms): 16 to 32 s each on 16 vCPUs (AMD EPYC)."]}